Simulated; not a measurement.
{"formula": "LiAu2", "space_group": "Cmcm", "property": "relaxed structure and formation energy", "method": {"name": "r²SCAN", "program": "dft", "known_error": "On alloys and other crystals with few anions or none in our tests, it missed measured formation enthalpies by 0.05 eV per atom and volumes by 1.5% on average. Its competing phases and elements may have used any of our builds. Put on one zero, their energies agreed within 0.13 meV per atom in nine of ten, but about one magnetic run in fifty ended in another state."}, "notes": ["A learned potential took the relaxation's first steps, and DFT finished it. No distortion of lower symmetry was looked for, except any that an order of spins or orbitals brings, so the crystal may be unstable against one.", "The values with spin–orbit coupling rest on a further run, with no atom moved. All the others leave it out.", "The hull is built from a list of measured and predicted phases of these elements, in the same method. Most of those were relaxed by a learned potential and then loosely by DFT, which in a few left the potential's cell as it was.", "In our tests the cohesive energies of 22 transition metals missed by 0.4 eV per atom on average, and a compound carries its elements' errors in proportion.", "The states at the Fermi level are averaged over about 0.1 eV.", "A label such as Au1 counts that element's sites, in the structure's order.", "The formation energy is relative to bcc Li and fcc Au."], "values": {"formation_energy_eV_per_atom": -0.425, "energy_above_hull_meV_per_atom": 1, "cohesive_energy_eV_per_atom": 3.23, "band_gap_eV": 0.0, "states_at_fermi_level_per_eV_per_atom": 0.21, "unenhanced_sommerfeld_coefficient_mJ_per_K2_per_mol_of_atoms": 0.49, "density_g_per_cm3": 13.77, "volume_Å3_per_atom": 16.11, "magnetic_order": "none", "formation_energy_with_spin_orbit_eV_per_atom": -0.428, "band_gap_with_spin_orbit_eV": 0.0, "states_at_fermi_level_with_spin_orbit_per_eV_per_atom": 0.21, "dimensions_of_bonding": 3, "is_polar": false, "nearest_neighbours_Å": {"Li–Au": 2.74, "Au–Au": 2.77}, "neighbours": {"Li": "10 Au at 2.74 to 2.86 Å and 2 Li at 3.00 Å [cuboctahedron]", "Au1": "6 Au (2 at 2.77, 2 at 2.90 and 2 at 2.92 Å) and 6 Li (4 at 2.80 and 2 at 2.84 Å) [cuboctahedron]", "Au2": "4 Li (2 at 2.74 and 2 at 2.86 Å) and 8 Au (4 at 2.80, 2 at 2.90 and 2 at 2.92 Å) [cuboctahedron]"}, "lowest_mixture_of_other_formulas": [{"formula": "Li3Au5", "space_group": "Cmmm", "share_of_atoms": 0.667, "formation_energy_eV_per_atom": -0.457, "structure_is_from": "OQMD"}, {"formula": "LiAu3", "space_group": "Pm-3m", "share_of_atoms": 0.333, "formation_energy_eV_per_atom": -0.366, "structure_is_from": "the Materials Project"}], "energy_above_that_mixture_meV_per_atom": 1}, "structure": {"cell": {"a": 3.881, "b": 12.376, "c": 4.025}, "sites": [["Li", "4c", 0, 0.0901, 0.25], ["Au", "4c", 0, 0.4228, 0.25], ["Au", "4c", 0, 0.746, 0.25]], "relaxed_in": "r²SCAN", "before_relaxation": {"source": "a calculated one from the Open Quantum Materials Database", "space_group": "Cmcm", "cell": {"a": 3.914, "b": 12.558, "c": 4.041}, "sites": [["Li", "4c", 0, 0.0905, 0.25], ["Au", "4c", 0, 0.4227, 0.25], ["Au", "4c", 0, 0.7467, 0.25]]}}, "notes_on_the_results": {"notes": ["Learned potentials relaxed some other structures of this formula and put them higher, and DFT didn't calculate them. The nearest is in space group Fd-3m, and is estimated to lie about 85 meV per atom higher.", "The relaxed crystal is itself among the listed phases, one from OQMD.", "No lower state came from starting with parallel spins."]}, "run_times": {"relaxation_and_ground_state": ["The learned potential PET-MAD, first guess at the structure, which DFT may not use (6 atoms): 11 s on 4 vCPUs (AMD EPYC).", "r²SCAN single point, 5 runs (6 atoms): from 10 s to 15 s (both of those: 324 k-points, spin-polarised, light settings) on 4 vCPUs (Intel Xeon), summing to 60 s.", "r²SCAN relaxation (6 atoms, 400 k-points, 5 steps): 23 s on 4 vCPUs (Intel Xeon).", "r²SCAN single point with band energies (6 atoms, 480 k-points, bands at 358 k-points): 7 s on 16 vCPUs (Intel Xeon).", "r²SCAN single point with density of states (6 atoms, 288 k-points, 2,304-point k-mesh for the density of states): 18 s on 4 vCPUs (Intel Xeon).", "r²SCAN+SOC single point with density of states (6 atoms, 288 k-points, 2,304-point k-mesh for the density of states): 21 s on 16 vCPUs (Intel Xeon).", "Together these used 15 vCPU-minutes."]}}